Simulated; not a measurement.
{"formula": "Sc5Ge4", "space_group": "Pnma", "property": "relaxed structure and formation energy", "method": {"name": "r²SCAN", "program": "dft", "known_error": "On alloys and other crystals with few anions or none in our tests, it missed measured formation enthalpies by 0.05 eV per atom and volumes by 1.5% on average."}, "notes": ["A learned potential took the relaxation's first steps, and DFT finished it. No distortion of lower symmetry was looked for, except any that an order of spins or orbitals brings, so the crystal may be unstable against one.", "The hull is built from a list of measured and predicted phases of these elements, in the same method. Most of those were relaxed by a learned potential and then loosely by DFT, which in a few left the potential's cell as it was.", "In our tests the cohesive energies of 22 transition metals missed by 0.4 eV per atom on average, and a compound carries its elements' errors in proportion.", "The states at the Fermi level are averaged over about 0.1 eV.", "A label such as Sc1 counts that element's sites, in the structure's order.", "The formation energy is relative to hcp Sc (ferromagnetic in r²SCAN, unlike the real metal; the moments lower it by about 40 meV per atom) and diamond Ge.", "Our list of phases has no other structure of this formula, so none was compared."], "structure": {"cell": {"a": 7.159, "b": 13.774, "c": 7.228}, "sites": [["Sc", "4c", 0.2119, 0.25, 0.0025], ["Sc", "8d", 0.0321, 0.1007, 0.6764], ["Sc", "8d", 0.1213, 0.6193, 0.8384], ["Ge", "4c", 0.0791, 0.25, 0.3804], ["Ge", "4c", 0.3396, 0.25, 0.6413], ["Ge", "8d", 0.2192, 0.0433, 0.0317]], "relaxed_in": "r²SCAN", "before_relaxation": {"source": "a calculated one from the Materials Project", "space_group": "Pnma", "cell": {"a": 7.174, "b": 13.786, "c": 7.233}, "sites": [["Sc", "4c", 0.2126, 0.25, 0.0029], ["Sc", "8d", 0.0321, 0.1005, 0.6764], ["Sc", "8d", 0.1207, 0.6193, 0.8388], ["Ge", "4c", 0.0796, 0.25, 0.381], ["Ge", "4c", 0.3402, 0.25, 0.6414], ["Ge", "8d", 0.2194, 0.0431, 0.0324]]}}, "values": {"formation_energy_eV_per_atom": -0.927, "energy_above_hull_meV_per_atom": 0, "cohesive_energy_eV_per_atom": 4.89, "band_gap_eV": 0.0, "states_at_fermi_level_per_eV_per_atom": 0.45, "unenhanced_sommerfeld_coefficient_mJ_per_K2_per_mol_of_atoms": 1.05, "density_g_per_cm3": 4.8, "volume_Å3_per_atom": 19.8, "magnetic_order": "none", "dimensions_of_bonding": 3, "is_polar": false, "nearest_neighbours_Å": {"Ge–Ge": 2.65, "Sc–Ge": 2.7}, "neighbours": {"Sc1": "6 Ge at 2.76 to 2.89 Å and 8 Sc at 3.20 to 3.38 Å", "Sc2": "7 Ge (6 at 2.80 to 3.02 and 1 at 3.41 Å) and 9 Sc at 3.31 to 3.89 Å", "Sc3": "6 Ge at 2.70 to 2.85 Å and 6 Sc at 3.20 to 3.68 Å", "Ge1": "1 Ge at 2.65 Å and 8 Sc at 2.76 to 2.99 Å", "Ge2": "1 Ge at 2.65 Å and 8 Sc at 2.77 to 3.02 Å", "Ge3": "8 Sc (7 at 2.70 to 3.00 and 1 at 3.41 Å) and 1 Ge at 3.39 Å"}, "lowest_mixture_of_other_formulas": [{"formula": "Sc4Ge3", "space_group": "I-43d", "share_of_atoms": 0.778, "formation_energy_eV_per_atom": -0.928, "structure_is_from": "OQMD"}, {"formula": "ScGe", "space_group": "Cmcm", "share_of_atoms": 0.222, "formation_energy_eV_per_atom": -0.895, "structure_is_from": "the Materials Project"}], "energy_above_that_mixture_meV_per_atom": -6}, "notes_on_the_results": {"notes": ["The relaxed crystal is itself among the listed phases, one from the Materials Project, and the Materials Project or the COD lists a sample in its space group.", "No lower state came from starting with parallel or opposed spins."]}, "run_times": {"relaxation_and_ground_state": ["The learned potential PET-MAD, first guess at the structure, which DFT may not use (36 atoms): 11 s on 4 vCPUs (Intel Xeon).", "r²SCAN single point, 12 runs: from 17 s (36 atoms, 48 k-points, light settings) to 3.7 min (72 atoms, 24 k-points, spin-polarised, light settings) on 16 vCPUs (AMD EPYC), summing to 20 min.", "r²SCAN relaxation (36 atoms, 64 k-points, 5 steps): 2.2 min on 16 vCPUs (AMD EPYC).", "r²SCAN single point with band energies (36 atoms, 64 k-points, bands at 94 k-points): 95 s on 16 vCPUs (AMD EPYC).", "Together these used 6.4 vCPU-hours."]}}